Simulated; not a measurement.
{"formula": "SrLaReN4", "space_group": "P2_1/m", "property": "lattice thermal conductivity", "of": {"temperature_K": 300}, "method": {"name": "harmonic phonons by finite displacements in r²SCAN", "program": "Our DFT code for the forces and phonopy 4.13 for the interpolation, with our own scripts for the force constants and sums", "known_error": "In our tests of r²SCAN, 11 of 136 crystals with a measured structure had an imaginary mode, and in 7 crystals whose lowest mode was at 20i to 73i cm⁻¹, VASP's lay within 9 cm⁻¹ of it."}, "notes": ["The values leave out spin–orbit coupling.", "The remaining notes are on the crystal's structure and ground state.", "The gap in r²SCAN is typically 20 to 30% too narrow, by our tests."], "structure": {"cell": {"a": 6.115, "b": 5.893, "c": 7.146, "beta": 107.37}, "sites": [["Sr", "2e", 0.2105, 0.25, 0.4273], ["La", "2e", 0.2886, 0.25, 0.9527], ["Re", "2e", 0.744, 0.25, 0.8058], ["N", "2e", 0.9204, 0.25, 0.0571], ["N", "2e", 0.9388, 0.25, 0.6576], ["N", "4f", 0.4469, 0.5069, 0.2341]], "relaxed_in": "r²SCAN", "starting_structure": "a calculated one from the Alexandria database"}, "values": {"conductivity_W_per_m_K": null}, "ground_state": {"method": "r²SCAN", "program": "our DFT code", "energy_above_hull_meV_per_atom": 0, "magnetic_order": "none"}, "notes_on_the_results": {"notes": ["No conductivity was calculated, since the Boltzmann equation needs every phonon to be real.", "There are imaginary modes at 4 of the 8 wavevectors that were calculated. The lowest calculated mode is 61i cm⁻¹ at Γ. It has 48% of its kinetic energy on La, 32% on N and 16% on Sr, and moves the atoms mostly along b. N moves furthest. So the crystal would distort at 0 K, unless zero-point motion prevents it. Heat can make such a structure stable, which harmonic phonons can't show."]}, "run_times": {"this_property": ["Our DFT code, r²SCAN single point (14 atoms, 96 k-points): 44 s on 4 vCPUs (Intel Xeon).", "Our DFT code, r²SCAN single point, 109 runs: from 5 s (14 atoms, 96 k-points) to 58 s (28 atoms, 48 k-points) on 16 vCPUs, summing to 49 min.", "Our DFT code, r²SCAN DFPT permittivity and Born charges with their ground state (14 atoms, 60 k-points, further k-points of its own for the field's response): 26 s on 16 vCPUs (Intel Xeon).", "phonopy, phonon spectrum and thermal properties from given force constants (14 atoms): 4 s on 4 vCPUs (AMD EPYC).", "phonopy, phonon density of states from given force constants (14 atoms): 2 s on 4 vCPUs (AMD EPYC).", "Together these used 13 vCPU-hours."]}}